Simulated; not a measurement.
{"formula": "Rb2Cu2PuTe4", "space_group": "C2/m", "property": "magnetic ground state among collinear orders", "method": {"name": "r²SCAN+rVV10", "program": "dft", "known_error": "On compounds of Ce, Yb and the actinides in our tests, it told rightly whether a magnet has a net moment or is an antiferromagnet in 29 of 41, and gave moments to 30 of 43 that have no magnetic order."}, "notes": ["The moments are spins alone, and a site's is that within a sphere whose radius is about 0.4 of its atom's shortest bond.", "A label such as Te1 counts that element's sites, in the structure's order.", "The values with spin–orbit coupling rest on a further run, with no atom moved and the spins started along c. All the others leave it out. A small change in an actinide's spin doesn't show that the coupling matters little.", "The polarisation is averaged over about 0.1 eV.", "A partly filled 5f shell has several states in r²SCAN, and a calculation can end in one that is up to 0.1 eV per atom above the lowest, with another gap and another ranking of the magnetic orders. In our tests, r²SCAN's volumes for metals with moments on plutonium ran from 6% too small to 10% too large.", "The moments on plutonium are the spins alone, without the orbital moment, which opposes the spin and is usually as large or larger. The real moments on plutonium, and their order, may be quite different, and in many such metals they vanish. With five 5f electrons plutonium's real moment is about 1 μB at most, and with six it is zero, so a larger spin here doesn't mean a larger real moment.", "r²SCAN+rVV10 can give a metal moments that are too large, or that the real one lacks, and can choose the wrong order."], "caution": "Some of these results are doubtful; see the notes after them.", "values": {"magnetic_order": "ferromagnetic", "kind_of_order_is_decided_in_this_method": false, "net_moment_μB_per_formula_unit": 4.37, "magnetisation_T": 0.18, "site_moments_μB": {"Cu": -0.05, "Pu": 4.71, "Te1": -0.05, "Te2": -0.08}, "spin_polarisation_at_fermi_level_percent": 64, "with_spin_orbit": {"sizes_of_spin_moments_μB": {"Pu": 4.5}, "net_spin_moment_μB_per_formula_unit": 4.21}, "without_it_on_the_same_k_points": {"sizes_of_spin_moments_μB": {"Pu": 4.71}, "net_spin_moment_μB_per_formula_unit": 4.27}, "list_of_orders": [{"order": "spins opposed in none of the Pu–Pu pairs at 4.33 Å, all at 8.29 Å and all at 8.58 Å", "energy_meV_per_magnetic_atom": -26}, {"order": "spins opposed in none of the Pu–Pu pairs at 4.33 Å, all at 8.29 Å and none at 8.58 Å", "energy_meV_per_magnetic_atom": -11.2}, {"order": "spins opposed in all of the Pu–Pu pairs at 4.33 Å, half at 8.29 Å and all at 8.58 Å", "energy_meV_per_magnetic_atom": -9.6}, {"order": "spins opposed in all of the Pu–Pu pairs at 4.33 Å, half at 8.29 Å and none at 8.58 Å", "energy_meV_per_magnetic_atom": -8.3}, {"order": "parallel spins", "energy_meV_per_magnetic_atom": 0}]}, "structure": {"cell": {"a": 15.992, "b": 4.298, "c": 8.627, "beta": 109.01}, "sites": [["Rb", "4i", 0.1332, 0, 0.5525], ["Cu", "4i", 0.3153, 0, 0.0107], ["Pu", "2a", 0, 0, 0], ["Te", "4i", 0.202, 0, 0.1759], ["Te", "4i", 0.475, 0, 0.2344]], "relaxed_in": "r²SCAN+rVV10", "starting_structure": "a calculated one from the Alexandria database"}, "ground_state": {"method": "r²SCAN+rVV10", "program": "dft", "energy_above_hull_meV_per_atom": 7}, "notes_on_the_results": {"notes": ["By their coarse meshes of k-points, the list's energies can be several meV off.", "The magnetic order is undecided, since no other order was obtained on this structure. The values are for the one that reached it.", "This is the lowest state found from six collinear starts. The list's distances and energies, per Pu, are from rougher runs with fewer k-points, on the structure to which parallel spins first relaxed. With the two compared states relaxed and with the full k-points, the lowest of them no longer lies lower. The list leaves out further states, from −3.7 up.", "Parallel spins gain 6.4 meV per Pu by a distortion that changes the crystal's symmetry, to which an opposed start led. Much of that gain may come from another filling of the f orbitals, and not from the atoms' moves. No other order was obtained there, so none is compared with it.", "A distortion to a lower symmetry shifts atoms by up to 0.02 Å, which is averaged out in the structure that is given.", "The list's differences are far larger than the final runs', so its states probably have other fillings of the orbitals, and those differences aren't couplings of the spins.", "It isn't a half-metal: the minority spin has a gap of 1.58 eV, but the Fermi level lies 0.28 eV below it. DFT can miss strong correlation in the 5f bands of plutonium, so the real states at the Fermi level may be quite different."]}}